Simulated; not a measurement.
{"fragment": "Ru(CO)2", "formula": "RuC2O2", "face": "Ru(0001)", "about": "Part of a network of reactions for the thermal atomic layer deposition of Ru on itself. The slab was cut from the crystal at rev-vdW-DF2's lattice (a = 2.711, c = 4.276 Å), and is 6.4 Å thick, with its lowest 50% of atoms held. In rev-vdW-DF2's tests of this slab with Cl, CO and an adatom, a finer k-mesh than the energies' moved an energy of adsorption by up to 0.01 eV (0.5%), a wider cell (where the site was the same) by 0.01 eV (0.6%), and more held layers by 0.07 eV (3.3%), where the percentages are of those energies' mean size.", "method": "Plane-wave PAW DFT. rev-vdW-DF2 made the structures and vibrations, from starts that learned potentials proposed, and r²SCAN+rVV10, optB88-vdW and RPBE are single points on those structures. optB88-vdW is close kin to rev-vdW-DF2, so their agreement shows little, and RPBE has no dispersion, so it binds large fragments too weakly. A star marks what is adsorbed. Each fragment is alone in its cell on a clean face, where a film that grows is crowded and rough. Energies are electronic, with no zero-point energy unless they say so. The slab is Ru64, with its lowest 32 atoms held, in a cell of 1.02 nm² by 25 Å, with a dipole correction. Its k-mesh is 2×2 shifted for structures and 3×3 shifted for energies, which are extrapolated from a Gaussian smearing of 0.2 eV. Each energy had a search for lower electronic states. rev-vdW-DF2's also tested for a magnet, and the other methods have spin only where it found one. Free molecules and solids were relaxed in rev-vdW-DF2 too, in cells and meshes of their own, and each method has one cutoff for them and the slab. Atoms count as bonded within 1.22 times the sum of their covalent radii plus 0.1 Å, and hollows of different stacking aren't told apart. Wavenumbers are with the slab held still, so by the reduced mass the stretch of a bond to one of its atoms is too low, by up to about half where that atom is much the lighter.", "search": "The learned potential PET-MAD relaxed 64 starts, which were made by docking it at random sites. It then tried 32 changes to the lowest. Another learned potential relaxed 96 more starts. DFT relaxed 5 of the proposed structures.", "known_errors": ["Against 9 binding energies of H, O and small molecules on Ru, Rh and Ir, derived from measurements, the mean absolute error was 0.33 eV (29% of the mean size) in rev-vdW-DF2, 0.49 (43%) in r²SCAN+rVV10, 0.33 (29%) in optB88-vdW and 0.29 (25%) in RPBE. In rev-vdW-DF2, all of them were too strong. RPBE's error is mostly that of NH₃ and two alkanes, which it binds too weakly or not at all. In rev-vdW-DF2, 7 differences between them of over 0.2 eV (0.61 on average) were 25% off, and 100% had the right sign. So rev-vdW-DF2 missed our pass mark (0.2 eV and 25%, with differences under 50% off and 85% right in sign). Trends between faces are barely tested. No measured case had a halogen, a precursor or a large ligand, or was on Mo or a compound.", "In all 26 whole reactions that were checked against tabulated enthalpies (of metal halides, carbonyls and RuO₄), all four methods put the way from the gaseous precursor to the film too far uphill, by a mean 1.6 to 1.9 eV a molecule (47% to 57% of the mean size). Their spread doesn't show this error, and how it's shared among the steps is unknown.", "A random 75 early fragments were searched again, about three times as hard and from another seed. In rev-vdW-DF2 that found a state over 0.1 eV lower (3% of a mean formation energy) in 6 of them, by at most 0.8 eV. The larger ones among them had had about 50 to 65 starts on PET-MAD, where later ones have 112."], "formation_energy_eV": {"reaction": "Ru(solid) + 2 CH4(g) + 2 H2O(g) → Ru(CO)2* + 6 H2(g)", "rev-vdW-DF2": 2.8, "r²SCAN+rVV10": 3.03, "optB88-vdW": 2.7, "RPBE": 3.82, "range": "1.12 eV, 36% of their mean size (0.33 eV without RPBE)", "signs": "agree"}, "in_rev-vdW-DF2": {"bonded": "Ru to 3 Ru; C to 2 Ru; O to 1 Ru; C to 3 Ru", "bonds_to_the_slab_Å": {"Ru1–Ru(s)": [2.49, 2.51, 2.69], "C2–Ru(s)": [2.13, 2.38], "O3–Ru(s)": [2.26], "C4–Ru(s)": [2.01, 2.09, 2.14]}, "own_bonds_Å": {"Ru1–C2": 1.91, "C2–O3": 1.23, "Ru1–O5": 2.13, "C4–O5": 1.27}, "bader_charge_e": -0.89, "bader_charges_e": {"Ru1": 0.42, "C2": 0.49, "O3": -1.08, "C4": 0.35, "O5": -1.07}, "work_function_eV": {"clean": 5.3, "with_it": 5.23}, "d_band_centre_of_the_bonded_atoms_when_clean_eV": -1.46, "largest_move_of_a_slab_atom_Å": 0.13, "wavenumbers_cm-1": "90 99 131 158 186 233 269 320 356 366 412 461 516 1334 1517", "poses_and_their_eV_above_it_on_the_structures_mesh": [["Ru to 3 Ru; C to 1 Ru; C to 3 Ru", 0.0], ["Ru to 3 Ru; C to 2 Ru; O to 1 Ru; C to 3 Ru", 0.0], ["Ru to 3 Ru; C to 1 Ru", 0.24], ["Ru to 3 Ru", 0.61]], "structure_Å": "Ru1 0.00 0.00 2.04; C2 0.61 -1.79 1.79; O3 0.55 -2.93 2.24; C4 -1.07 2.22 1.38; O5 -1.01 1.80 2.57; Ru(s) -1.22 -0.98 0.07; Ru(s) 0.27 1.40 0.00; Ru(s) 1.61 -0.94 0.10; Ru(s) 0.25 -3.35 0.03; Ru(s) -2.54 1.38 0.07; Ru(s) -1.13 3.78 0.11"}, "notes_on_the_results": {"doubts": ["It has a ligand that touches its Ru only by another atom than the usual C, which is 2.55 Å away."]}, "run_times": ["a search for a fragment's poses with the learned potential PET-MAD (69 atoms): 247 s on 16 vCPUs (AMD EPYC).", "relaxations with a learned potential, and not DFT (69 atoms): 20 s on one shared H100.", "rev-vdW-DF2 relaxation of a slab, 6 runs (64 to 69 atoms): 29 to 162 s each on 16 vCPUs (AMD EPYC).", "rev-vdW-DF2 single point on a slab, with a search for lower electronic states, 4 runs (64 to 69 atoms): 18 to 319 s each on 16 vCPUs (AMD EPYC).", "r²SCAN+rVV10 single point on a slab, with a search for lower electronic states, 2 runs (64 to 69 atoms): 115 to 193 s each on 16 vCPUs (AMD EPYC).", "optB88-vdW single point on a slab, with a search for lower electronic states, 2 runs (64 to 69 atoms): 35 to 47 s each on 16 vCPUs (AMD EPYC).", "RPBE single point on a slab, with a search for lower electronic states, 2 runs (64 to 69 atoms): 31 to 52 s each on 16 vCPUs (AMD EPYC).", "rev-vdW-DF2 force constants of an adsorbate by finite differences in the DFT code (69 atoms): 318 s on 16 vCPUs (AMD EPYC)."]}